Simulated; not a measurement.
{"material": "amorphous Al₀.₉Si₀.₁O₁.₅₅ on InSb", "family": "amorphous insulators on silicon, germanium and other cubic channels", "design": {"channel": "InSb", "host": "Al", "guest": "Si", "share": 0.1, "nitrogen": 0}, "what": "one periodic stack of amorphous Al₀.₉Si₀.₁O₁.₅₅ and InSb(001), with two interfaces", "formula": "Al76In48O142Sb40Si8", "method": "A stack is periodic, with two abrupt interfaces on InSb(001), and has no native oxide, interlayer, hydrogen or fixed charge. Both of the channel's faces end in In. The insulator has just enough extra anions to take the electrons of the faces' cut bonds. The insulator was melted and quenched between the faces by the learned potential PET-MAD, with every mass set to 25 u, under restraints that keep the channel whole, its back bonds free of anions, the anions apart and the film unpolarised. Then r²SCAN relaxed it for up to about eight steps at one k-point, with the channel's inner planes held, and lined up the two sides by the potentials at their atoms. The insulator's edges are medians over 6 cells of the glass alone, which PET-MAD quenched and r²SCAN relaxed. They are from PBE0 with 1/ε∞ of exact exchange, in one snapshot of PET-MAD's zero-point and 300 K vibrations. The channel's edges are HSE06's at r²SCAN's lattice, with the valence edge raised as spin–orbit coupling raises r²SCAN's. The code is our DFT code, but for the channel's lattice and spin–orbit shift and the glass's ε∞, which are VASP's.", "check_against_measurements": {"summary": "This method failed its check, against internal photoemission from one group on 12 channels and photoemission from seven groups on silicon. Between channels, a change in the insulator's conduction edge over the channel's valence edge was 0.68 eV off (root mean square), where 0.5 was allowed and predicting no change gives 0.70. A change of insulator was 0.69 eV off for electrons, against 0.64, and 0.87 for holes, against 0.92. Without silica, both were about twice as far off as predicting no change. Against internal photoemission, the conduction edges of insulators other than silica lay 0.5 eV too low on silicon, on average, and 0.5 eV too high on germanium. Barriers for holes were 0.7 eV too high on average, and Al₂O₃'s and HfO₂'s on silicon 0.9 to 2.3 eV too high. Nine of the alloy channels weren't compared, SiGe among them. The channel's gap, which the barrier for electrons subtracts, is unchecked, as are the density, the permittivity and the bonds.", "properties": {}}, "caveats": ["The potential feels no long-range field, and it sets where the ions near the interface end up, and so the interface's dipole. Melting eight pairs again in r²SCAN moved their mean barriers by up to 0.7 eV, and the standard errors leave that out.", "A stack has a gap if r²SCAN gives it over 0.3 eV at its one k-point. The others are averaged in, and the mean is unsound if they are the majority.", "By our own rule, a cell is partly crystallised if its cations' strongest Bragg peak is over half a perfect crystal's. Glassy ones have 0.15 to 0.4 of it, and some lie between.", "The hybrid's gaps of these glasses can miss those of real films by about 2 eV either way. Silica's is 9.9 eV against a measured 8.9 (Afanas'ev and Stesmans, 2000)."], "caution": "Some of these results are doubtful; see the notes after them.", "against_photoemission": "This very pair wasn't compared. In the check's Al₂O₃ on InSb, the insulator's conduction edge over the channel's valence edge is 0.12 eV above one group's measured value, and the barrier for holes is 0.94 eV above what follows from that group's gap of the insulator. This design may miss by another amount.", "this_stack": {"electron_barrier_ev": 3.136, "hole_barrier_ev": 4.348, "r2scan_gap_at_one_k_point_ev": 1.015}, "mean_of_all_stacks": {"electron_barrier_ev": 3.342, "hole_barrier_ev": 4.142, "percent_with_a_gap": 100.0}, "partly_crystallised": false, "strongest_bragg_peak_of_the_cations": 0.138, "mean_atom_of_the_channel_faces": {"bonds_to_insulator_anions": 2.438, "bonds_to_insulator_cations": 0.438, "bonds_along_the_face": 0.0, "share_with_under_four_bonds": 0.0}, "largest_force_left_ev_angstrom": 0.075, "quench_ps": 13.8, "structure_from_learned_potential": {"lattice_angstrom": [[13.113, 0.0, 0.0], [0.0, 13.113, 0.0], [0.0, 0.0, 34.285]], "sites_fractional": [["In", 0.0023, 0.0187, 0.477], ["In", 0.2293, 0.2549, 0.4807], ["In", 0.0188, 0.5123, 0.4597], ["In", 0.2319, 0.7188, 0.4831], ["In", 0.5458, 0.0235, 0.4735], ["In", 0.7681, 0.3067, 0.4728], ["In", 0.447, 0.4684, 0.4741], ["In", 0.7981, 0.8002, 0.4715], ["Sb", 0.1341, 0.3686, 0.4218], ["Sb", 0.3799, 0.132, 0.438], ["Sb", 0.1291, 0.8769, 0.4362], ["Sb", 0.3748, 0.6349, 0.4303], ["Sb", 0.6077, 0.3844, 0.4283], ["Sb", 0.8705, 0.1434, 0.4326], ["Sb", 0.6377, 0.881, 0.4242], ["Sb", 0.8799, 0.644, 0.4251], ["In", 0.9974, 0.2482, 0.3807], ["In", 0.2553, 0.0032, 0.3868], ["In", 0.0123, 0.7627, 0.3813], ["In", 0.2569, 0.5074, 0.3811], ["In", 0.4949, 0.2457, 0.3826], ["In", 0.7595, 0.0117, 0.3813], ["In", 0.5046, 0.7555, 0.3812], ["In", 0.7492, 0.5066, 0.3836], ["Sb", 0.125, 0.125, 0.3347], ["Sb", 0.375, 0.375, 0.3347], ["Sb", 0.125, 0.625, 0.3347], ["Sb", 0.375, 0.875, 0.3347], ["Sb", 0.625, 0.125, 0.3347], ["Sb", 0.875, 0.375, 0.3347], ["Sb", 0.625, 0.625, 0.3347], ["Sb", 0.875, 0.875, 0.3347], ["In", 0.0, 0.0, 0.2869], ["In", 0.25, 0.25, 0.2869], ["In", 0.0, 0.5, 0.2869], ["In", 0.25, 0.75, 0.2869], ["In", 0.5, 0.0, 0.2869], ["In", 0.75, 0.25, 0.2869], ["In", 0.5, 0.5, 0.2869], ["In", 0.75, 0.75, 0.2869], ["Sb", 0.125, 0.375, 0.239], ["Sb", 0.375, 0.125, 0.239], ["Sb", 0.125, 0.875, 0.239], ["Sb", 0.375, 0.625, 0.239], ["Sb", 0.625, 0.375, 0.239], ["Sb", 0.875, 0.125, 0.239], ["Sb", 0.625, 0.875, 0.239], ["Sb", 0.875, 0.625, 0.239], ["In", 0.0, 0.25, 0.1912], ["In", 0.25, 0.0, 0.1912], ["In", 0.0, 0.75, 0.1912], ["In", 0.25, 0.5, 0.1912], ["In", 0.5, 0.25, 0.1912], ["In", 0.75, 0.0, 0.1912], ["In", 0.5, 0.75, 0.1912], ["In", 0.75, 0.5, 0.1912], ["Sb", 0.125, 0.125, 0.1434], ["Sb", 0.375, 0.375, 0.1434], ["Sb", 0.125, 0.625, 0.1434], ["Sb", 0.375, 0.875, 0.1434], ["Sb", 0.625, 0.125, 0.1434], ["Sb", 0.875, 0.375, 0.1434], ["Sb", 0.625, 0.625, 0.1434], ["Sb", 0.875, 0.875, 0.1434], ["In", 0.9991, 0.0007, 0.094], ["In", 0.2473, 0.2551, 0.0958], ["In", 0.0004, 0.5015, 0.0961], ["In", 0.2476, 0.7495, 0.0955], ["In", 0.5049, 0.9955, 0.0948], ["In", 0.7457, 0.2535, 0.0983], ["In", 0.505, 0.4917, 0.0923], ["In", 0.7381, 0.7589, 0.0956], ["Sb", 0.1458, 0.4017, 0.0514], ["Sb", 0.3755, 0.1217, 0.0492], ["Sb", 0.1205, 0.8699, 0.0467], ["Sb", 0.3567, 0.6097, 0.0476], ["Sb", 0.6243, 0.3527, 0.0448], ["Sb", 0.8642, 0.1285, 0.0505], ["Sb", 0.6374, 0.8904, 0.0431], ["Sb", 0.8552, 0.6146, 0.0512], ["In", 0.0002, 0.2707, 0.019], ["In", 0.2639, 0.9832, 0.0012], ["In", 0.9506, 0.7655, 0.0094], ["In", 0.2585, 0.5193, 0.9769], ["In", 0.5207, 0.1842, 0.9916], ["In", 0.772, 0.0302, 0.9828], ["In", 0.4774, 0.7655, 0.0177], ["In", 0.7884, 0.4488, 0.0027], ["O", 0.4366, 0.3747, 0.6916], ["Al", 0.6708, 0.3852, 0.8317], ["O", 0.191, 0.6398, 0.9437], ["Al", 0.9357, 0.9123, 0.9481], ["O", 0.0605, 0.5478, 0.8098], ["O", 0.2779, 0.0594, 0.7277], ["O", 0.7649, 0.6506, 0.7603], ["O", 0.1926, 0.8566, 0.6816], ["Al", 0.4407, 0.0515, 0.8413], ["O", 0.9935, 0.4006, 0.5975], ["Al", 0.1548, 0.2512, 0.6648], ["O", 0.8205, 0.9436, 0.9231], ["Al", 0.8537, 0.3987, 0.6061], ["Si", 0.0559, 0.4632, 0.7757], ["Al", 0.7105, 0.9122, 0.6924], ["O", 0.1693, 0.927, 0.851], ["O", 0.8462, 0.0931, 0.8732], ["Al", 0.2904, 0.3161, 0.884], ["O", 0.9798, 0.7832, 0.9493], ["Al", 0.2611, 0.7642, 0.6578], ["Al", 0.3373, 0.0453, 0.6077], ["O", 0.9887, 0.2857, 0.8328], ["O", 0.6377, 0.5649, 0.5579], ["Al", 0.6429, 0.9613, 0.8199], ["Al", 0.2253, 0.046, 0.8384], ["O", 0.1696, 0.3661, 0.8635], ["O", 0.8655, 0.9269, 0.5696], ["Al", 0.1145, 0.5504, 0.5389], ["Si", 0.0866, 0.8817, 0.7047], ["O", 0.9786, 0.4212, 0.9004], ["O", 0.4088, 0.5499, 0.7347], ["O", 0.9738, 0.054, 0.6099], ["O", 0.6887, 0.7437, 0.513], ["O", 0.3017, 0.6435, 0.675], ["O", 0.6796, 0.0984, 0.8138], ["O", 0.2364, 0.4571, 0.7083], ["Al", 0.5043, 0.6052, 0.5613], ["O", 0.2337, 0.0889, 0.5783], ["O", 0.1342, 0.1257, 0.8212], ["O", 0.3857, 0.9915, 0.6533], ["O", 0.5099, 0.7464, 0.5546], ["Al", 0.4624, 0.8912, 0.6311], ["O", 0.5739, 0.7424, 0.8467], ["Al", 0.1434, 0.0989, 0.7258], ["O", 0.1098, 0.2057, 0.9791], ["O", 0.0615, 0.1931, 0.7494], ["O", 0.3683, 0.3259, 0.573], ["Al", 0.885, 0.8217, 0.6717], ["O", 0.4015, 0.6261, 0.5978], ["Al", 0.107, 0.4656, 0.6934], ["Si", 0.2323, 0.3888, 0.8205], ["Al", 0.7089, 0.8526, 0.607], ["Al", 0.2504, 0.708, 0.905], ["O", 0.5477, 0.3974, 0.5668], ["Al", 0.0533, 0.6796, 0.9286], ["Al", 0.8802, 0.1718, 0.9165], ["Al", 0.2048, 0.2945, 0.9638], ["O", 0.2218, 0.6456, 0.7534], ["O", 0.5167, 0.5699, 0.6656], ["Al", 0.6666, 0.1767, 0.544], ["Al", 0.0244, 0.1756, 0.8021], ["Al", 0.2715, 0.229, 0.5863], ["O", 0.2278, 0.8528, 0.7711], ["O", 0.3021, 0.7798, 0.5391], ["Al", 0.5205, 0.4881, 0.7061], ["Al", 0.7034, 0.5435, 0.7755], ["O", 0.0108, 0.4741, 0.5207], ["O", 0.0079, 0.6274, 0.875], ["Al", 0.4121, 0.2541, 0.664], ["O", 0.8994, 0.139, 0.7945], ["Al", 0.2865, 0.5792, 0.7197], ["Al", 0.397, 0.0431, 0.7007], ["O", 0.8212, 0.8569, 0.7169], ["O", 0.7124, 0.3914, 0.6152], ["O", 0.656, 0.5246, 0.8245], ["O", 0.5444, 0.305, 0.95], ["O", 0.6633, 0.3915, 0.8833], ["Al", 0.6935, 0.5117, 0.9082], ["O", 0.695, 0.3006, 0.5281], ["Al", 0.4654, 0.6119, 0.9269], ["O", 0.1127, 0.6209, 0.4927], ["Si", 0.9814, 0.9554, 0.5769], ["O", 0.7923, 0.1217, 0.5618], ["O", 0.6248, 0.0798, 0.9618], ["O", 0.7714, 0.239, 0.9271], ["O", 0.4016, 0.9357, 0.5855], ["O", 0.8434, 0.2973, 0.7103], ["O", 0.2492, 0.5875, 0.5444], ["O", 0.32, 0.8205, 0.9146], ["O", 0.4602, 0.5926, 0.819], ["Al", 0.6775, 0.42, 0.5632], ["O", 0.8722, 0.4721, 0.8331], ["O", 0.5868, 0.5491, 0.7486], ["Al", 0.3073, 0.4532, 0.5427], ["O", 0.8937, 0.1132, 0.6811], ["O", 0.4262, 0.5151, 0.9587], ["Al", 0.4309, 0.3828, 0.9467], ["Al", 0.5326, 0.0443, 0.9239], ["O", 0.6374, 0.9208, 0.7724], ["O", 0.1688, 0.2791, 0.6156], ["O", 0.0326, 0.0179, 0.5404], ["O", 0.9468, 0.9074, 0.8658], ["O", 0.5331, 0.0866, 0.8763], ["O", 0.3215, 0.0822, 0.8722], ["Si", 0.0934, 0.6373, 0.8405], ["O", 0.8848, 0.9124, 0.9956], ["O", 0.0645, 0.3324, 0.6904], ["O", 0.5761, 0.5782, 0.8996], ["O", 0.643, 0.2189, 0.7448], ["Si", 0.4174, 0.8394, 0.9416], ["Al", 0.9943, 0.05, 0.662], ["O", 0.0522, 0.6193, 0.5794], ["O", 0.4247, 0.1091, 0.9464], ["O", 0.141, 0.4106, 0.9533], ["O", 0.8048, 0.6987, 0.678], ["O", 0.3946, 0.7839, 0.6466], ["O", 0.9233, 0.1015, 0.9574], ["O", 0.1744, 0.4326, 0.5597], ["O", 0.3173, 0.3918, 0.4959], ["O", 0.2023, 0.7325, 0.6123], ["Si", 0.4911, 0.2988, 0.582], ["O", 0.6401, 0.021, 0.6962], ["O", 0.5439, 0.1946, 0.5659], ["O", 0.6371, 0.4011, 0.6969], ["Al", 0.1429, 0.744, 0.7613], ["Al", 0.4226, 0.6461, 0.649], ["O", 0.3606, 0.1757, 0.6221], ["O", 0.1099, 0.1241, 0.6749], ["O", 0.784, 0.893, 0.6467], ["Al", 0.3127, 0.9541, 0.7604], ["O", 0.1509, 0.3837, 0.7851], ["Al", 0.2257, 0.8277, 0.8231], ["O", 0.4301, 0.527, 0.531], ["O", 0.0162, 0.2059, 0.9068], ["O", 0.4737, 0.1547, 0.6936], ["O", 0.0936, 0.5361, 0.6528], ["Al", 0.633, 0.3408, 0.6507], ["O", 0.5003, 0.9158, 0.9248], ["Al", 0.043, 0.3174, 0.8782], ["Al", 0.7755, 0.9906, 0.5371], ["O", 0.8644, 0.2591, 0.6218], ["O", 0.5046, 0.9329, 0.8285], ["O", 0.997, 0.9136, 0.6719], ["O", 0.1117, 0.742, 0.8132], ["O", 0.0518, 0.7811, 0.7275], ["Al", 0.9759, 0.2877, 0.7281], ["Al", 0.9088, 0.5272, 0.8767], ["Al", 0.1202, 0.1275, 0.5427], ["O", 0.9603, 0.377, 0.7685], ["O", 0.3246, 0.3469, 0.977], ["Al", 0.8368, 0.6578, 0.6319], ["Al", 0.5733, 0.6132, 0.8488], ["Al", 0.6701, 0.3223, 0.9286], ["O", 0.8407, 0.9432, 0.4936], ["Si", 0.839, 0.9611, 0.8763], ["Al", 0.3077, 0.1105, 0.9226], ["O", 0.245, 0.232, 0.9189], ["O", 0.3242, 0.0003, 0.8076], ["O", 0.2053, 0.629, 0.8601], ["Al", 0.8222, 0.2151, 0.6685], ["O", 0.4967, 0.9006, 0.5115], ["O", 0.2095, 0.0527, 0.9492], ["O", 0.0564, 0.8644, 0.5874], ["O", 0.8455, 0.6184, 0.5279], ["O", 0.4739, 0.7285, 0.9533], ["O", 0.7019, 0.4425, 0.9522], ["Al", 0.0929, 0.3288, 0.5739], ["Al", 0.427, 0.2808, 0.8036], ["O", 0.6319, 0.8052, 0.7097], ["O", 0.7535, 0.7199, 0.5964], ["Al", 0.4827, 0.6186, 0.7689], ["O", 0.1942, 0.2479, 0.5429], ["Al", 0.2873, 0.6817, 0.5758], ["O", 0.0898, 0.9812, 0.7317], ["O", 0.7704, 0.2825, 0.8267], ["O", 0.5884, 0.8689, 0.628], ["O", 0.6857, 0.2201, 0.6676], ["O", 0.8135, 0.4298, 0.5581], ["O", 0.3403, 0.7607, 0.8316], ["Al", 0.611, 0.145, 0.7019], ["Al", 0.8805, 0.3559, 0.8121], ["Al", 0.0659, 0.1067, 0.945], ["O", 0.7418, 0.4114, 0.7721], ["Al", 0.0101, 0.4518, 0.9506], ["O", 0.3622, 0.3251, 0.7642], ["O", 0.8534, 0.4371, 0.4755], ["Al", 0.3367, 0.6066, 0.8425], ["O", 0.3145, 0.2932, 0.833], ["Al", 0.9059, 0.1658, 0.5866], ["O", 0.8027, 0.5743, 0.8989], ["Al", 0.736, 0.658, 0.5494], ["O", 0.2939, 0.491, 0.821], ["O", 0.928, 0.3835, 0.9828], ["O", 0.6641, 0.0719, 0.5114], ["Al", 0.5988, 0.1895, 0.794], ["O", 0.052, 0.5168, 0.7344], ["O", 0.1282, 0.1245, 0.4907], ["Al", 0.3244, 0.3604, 0.7194], ["O", 0.5135, 0.2991, 0.6305], ["O", 0.0449, 0.9749, 0.9266], ["Al", 0.0627, 0.7403, 0.604], ["O", 0.3924, 0.3818, 0.8986], ["Al", 0.5477, 0.8592, 0.7455], ["Al", 0.879, 0.4927, 0.5214], ["O", 0.4848, 0.757, 0.7711], ["Al", 0.7169, 0.3346, 0.7317], ["O", 0.9959, 0.5803, 0.9543], ["O", 0.3684, 0.63, 0.8926], ["Al", 0.0132, 0.5256, 0.6148], ["O", 0.8771, 0.5318, 0.6245], ["O", 0.5621, 0.3152, 0.8116], ["O", 0.1236, 0.7746, 0.8975], ["O", 0.4317, 0.9396, 0.7329], ["O", 0.0152, 0.2139, 0.5624], ["O", 0.9518, 0.736, 0.6346], ["Al", 0.801, 0.1475, 0.8274], ["Al", 0.4129, 0.8487, 0.5462], ["O", 0.6788, 0.9076, 0.5596], ["O", 0.7458, 0.931, 0.8493], ["Al", 0.7514, 0.7372, 0.7239], ["Al", 0.4738, 0.8, 0.8238], ["Al", 0.0709, 0.8946, 0.8855], ["Al", 0.6004, 0.8288, 0.5312], ["O", 0.3793, 0.8751, 0.986], ["O", 0.4692, 0.1497, 0.8023], ["O", 0.2789, 0.2608, 0.6864]]}, "structure_after_r2scan": {"lattice_angstrom": [[13.113, 0.0, 0.0], [0.0, 13.113, 0.0], [0.0, 0.0, 34.285]], "sites_fractional": [["In", 0.9999, 0.0118, 0.4792], ["In", 0.2295, 0.2441, 0.4832], ["In", 0.0194, 0.5085, 0.462], ["In", 0.2282, 0.7173, 0.4829], ["In", 0.5424, 0.0174, 0.4747], ["In", 0.7659, 0.3011, 0.4735], ["In", 0.4445, 0.4609, 0.4747], ["In", 0.7962, 0.7963, 0.4709], ["Sb", 0.1351, 0.3641, 0.4246], ["Sb", 0.3797, 0.1276, 0.4389], ["Sb", 0.1265, 0.8738, 0.4369], ["Sb", 0.3732, 0.6301, 0.4317], ["Sb", 0.6073, 0.3817, 0.4293], ["Sb", 0.8728, 0.1407, 0.4339], ["Sb", 0.637, 0.8798, 0.4244], ["Sb", 0.882, 0.6397, 0.4263], ["In", 0.9976, 0.2485, 0.381], ["In", 0.2537, 0.0006, 0.3867], ["In", 0.0103, 0.7605, 0.381], ["In", 0.2544, 0.5041, 0.3815], ["In", 0.4943, 0.2443, 0.3827], ["In", 0.7603, 0.0123, 0.3814], ["In", 0.5017, 0.7517, 0.3819], ["In", 0.748, 0.5051, 0.3838], ["Sb", 0.125, 0.125, 0.3347], ["Sb", 0.375, 0.375, 0.3347], ["Sb", 0.125, 0.625, 0.3347], ["Sb", 0.375, 0.875, 0.3347], ["Sb", 0.625, 0.125, 0.3347], ["Sb", 0.875, 0.375, 0.3347], ["Sb", 0.625, 0.625, 0.3347], ["Sb", 0.875, 0.875, 0.3347], ["In", 0.0, 0.0, 0.2869], ["In", 0.25, 0.25, 0.2869], ["In", 0.0, 0.5, 0.2869], ["In", 0.25, 0.75, 0.2869], ["In", 0.5, 0.0, 0.2869], ["In", 0.75, 0.25, 0.2869], ["In", 0.5, 0.5, 0.2869], ["In", 0.75, 0.75, 0.2869], ["Sb", 0.125, 0.375, 0.239], ["Sb", 0.375, 0.125, 0.239], ["Sb", 0.125, 0.875, 0.239], ["Sb", 0.375, 0.625, 0.239], ["Sb", 0.625, 0.375, 0.239], ["Sb", 0.875, 0.125, 0.239], ["Sb", 0.625, 0.875, 0.239], ["Sb", 0.875, 0.625, 0.239], ["In", 0.0, 0.25, 0.1912], ["In", 0.25, 0.0, 0.1912], ["In", 0.0, 0.75, 0.1912], ["In", 0.25, 0.5, 0.1912], ["In", 0.5, 0.25, 0.1912], ["In", 0.75, 0.0, 0.1912], ["In", 0.5, 0.75, 0.1912], ["In", 0.75, 0.5, 0.1912], ["Sb", 0.125, 0.125, 0.1434], ["Sb", 0.375, 0.375, 0.1434], ["Sb", 0.125, 0.625, 0.1434], ["Sb", 0.375, 0.875, 0.1434], ["Sb", 0.625, 0.125, 0.1434], ["Sb", 0.875, 0.375, 0.1434], ["Sb", 0.625, 0.625, 0.1434], ["Sb", 0.875, 0.875, 0.1434], ["In", 0.0002, 0.9991, 0.0933], ["In", 0.2524, 0.2508, 0.0952], ["In", 0.0021, 0.4995, 0.0962], ["In", 0.2513, 0.7456, 0.0954], ["In", 0.5065, 0.9938, 0.0951], ["In", 0.751, 0.2476, 0.0966], ["In", 0.5093, 0.4878, 0.0925], ["In", 0.7472, 0.7492, 0.0952], ["Sb", 0.1462, 0.3961, 0.0507], ["Sb", 0.3778, 0.1153, 0.0478], ["Sb", 0.1222, 0.8644, 0.0467], ["Sb", 0.3589, 0.6018, 0.048], ["Sb", 0.6247, 0.3471, 0.0433], ["Sb", 0.8643, 0.1196, 0.047], ["Sb", 0.6377, 0.8801, 0.0441], ["Sb", 0.8595, 0.6063, 0.0481], ["In", 0.0054, 0.2596, 0.0174], ["In", 0.2686, 0.9714, 0.0013], ["In", 0.9576, 0.7581, 0.0078], ["In", 0.2611, 0.5078, 0.9786], ["In", 0.5221, 0.1729, 0.9897], ["In", 0.7594, 0.9991, 0.9851], ["In", 0.4805, 0.754, 0.0174], ["In", 0.7939, 0.4358, 0.0008], ["O", 0.4368, 0.3533, 0.6994], ["Al", 0.686, 0.3749, 0.8287], ["O", 0.1938, 0.6282, 0.945], ["Al", 0.9452, 0.9186, 0.9493], ["O", 0.0615, 0.5118, 0.812], ["O", 0.2869, 0.0397, 0.7282], ["O", 0.7575, 0.6399, 0.7591], ["O", 0.193, 0.8418, 0.6819], ["Al", 0.4427, 0.0351, 0.8399], ["O", 0.9958, 0.39, 0.5997], ["Al", 0.1586, 0.2355, 0.6668], ["O", 0.8245, 0.9307, 0.9241], ["Al", 0.8556, 0.3898, 0.6075], ["Si", 0.0578, 0.4316, 0.7759], ["Al", 0.6915, 0.8902, 0.6826], ["O", 0.1701, 0.9057, 0.8493], ["O", 0.853, 0.0713, 0.8712], ["Al", 0.2922, 0.3095, 0.8838], ["O", 0.9895, 0.7798, 0.9488], ["Al", 0.2686, 0.7548, 0.6578], ["Al", 0.3435, 0.031, 0.6104], ["O", 0.9927, 0.26, 0.8336], ["O", 0.6414, 0.5559, 0.5591], ["Al", 0.6442, 0.9364, 0.8204], ["Al", 0.2287, 0.0247, 0.8384], ["O", 0.1765, 0.3398, 0.8585], ["O", 0.8547, 0.9171, 0.5726], ["Al", 0.1174, 0.5408, 0.541], ["Si", 0.0888, 0.8697, 0.7059], ["O", 0.9888, 0.4041, 0.8987], ["O", 0.4029, 0.5313, 0.7358], ["O", 0.9632, 0.044, 0.6141], ["O", 0.6918, 0.7342, 0.5132], ["O", 0.306, 0.6321, 0.674], ["O", 0.6849, 0.0716, 0.8117], ["O", 0.2346, 0.441, 0.7072], ["Al", 0.5075, 0.5944, 0.5617], ["O", 0.2382, 0.0739, 0.581], ["O", 0.1393, 0.1058, 0.8213], ["O", 0.3978, 0.9767, 0.6551], ["O", 0.5129, 0.7368, 0.5551], ["Al", 0.477, 0.879, 0.6323], ["O", 0.5687, 0.7258, 0.8494], ["Al", 0.1556, 0.0817, 0.7262], ["O", 0.1159, 0.1942, 0.9788], ["O", 0.072, 0.1721, 0.7492], ["O", 0.3701, 0.313, 0.576], ["Al", 0.8837, 0.814, 0.674], ["O", 0.406, 0.6166, 0.5983], ["Al", 0.1022, 0.446, 0.6948], ["Si", 0.2534, 0.3564, 0.8126], ["Al", 0.7316, 0.8523, 0.6025], ["Al", 0.2537, 0.6903, 0.905], ["O", 0.5491, 0.391, 0.5726], ["Al", 0.0563, 0.669, 0.9288], ["Al", 0.8894, 0.1482, 0.9156], ["Al", 0.212, 0.2816, 0.9633], ["O", 0.2172, 0.6295, 0.75], ["O", 0.5141, 0.5488, 0.6668], ["Al", 0.666, 0.1715, 0.5451], ["Al", 0.0321, 0.1557, 0.8009], ["Al", 0.2751, 0.2146, 0.5888], ["O", 0.2294, 0.8319, 0.7727], ["O", 0.3038, 0.7703, 0.5402], ["Al", 0.5183, 0.4702, 0.708], ["Al", 0.6988, 0.5333, 0.7756], ["O", 0.0134, 0.4661, 0.5226], ["O", 0.0065, 0.6062, 0.8731], ["Al", 0.4132, 0.2377, 0.6683], ["O", 0.9066, 0.1213, 0.7912], ["Al", 0.2843, 0.5639, 0.7173], ["Al", 0.408, 0.0236, 0.7032], ["O", 0.8066, 0.849, 0.7151], ["O", 0.7153, 0.3801, 0.6173], ["O", 0.6591, 0.5155, 0.8254], ["O", 0.5488, 0.2901, 0.9472], ["O", 0.6727, 0.3719, 0.8809], ["Al", 0.6979, 0.4915, 0.9068], ["O", 0.6911, 0.2958, 0.5293], ["Al", 0.469, 0.5951, 0.9282], ["O", 0.1152, 0.615, 0.4957], ["Si", 0.9726, 0.9458, 0.5803], ["O", 0.7928, 0.1149, 0.562], ["O", 0.6245, 0.0648, 0.9608], ["O", 0.7807, 0.2177, 0.9262], ["O", 0.4117, 0.9237, 0.5874], ["O", 0.8381, 0.2922, 0.711], ["O", 0.2519, 0.5751, 0.547], ["O", 0.3217, 0.8032, 0.9153], ["O", 0.4601, 0.5717, 0.821], ["Al", 0.6787, 0.4107, 0.565], ["O", 0.8605, 0.4365, 0.8352], ["O", 0.5805, 0.5318, 0.7502], ["Al", 0.3089, 0.443, 0.5443], ["O", 0.923, 0.1344, 0.6884], ["O", 0.4331, 0.5019, 0.9621], ["Al", 0.435, 0.3708, 0.9475], ["Al", 0.5336, 0.0297, 0.9225], ["O", 0.6421, 0.8812, 0.7754], ["O", 0.1736, 0.2674, 0.6181], ["O", 0.0232, 0.0108, 0.5445], ["O", 0.9472, 0.8849, 0.8659], ["O", 0.5349, 0.0722, 0.8748], ["O", 0.3246, 0.0594, 0.8725], ["Si", 0.0951, 0.6074, 0.84], ["O", 0.8889, 0.9021, 0.9964], ["O", 0.0638, 0.3123, 0.6909], ["O", 0.5792, 0.5585, 0.9006], ["O", 0.6502, 0.203, 0.7453], ["Si", 0.42, 0.8246, 0.9413], ["Al", 0.9996, 0.0441, 0.665], ["O", 0.056, 0.61, 0.5821], ["O", 0.4282, 0.0952, 0.9456], ["O", 0.1483, 0.398, 0.9527], ["O", 0.8006, 0.6901, 0.6779], ["O", 0.4054, 0.7721, 0.6476], ["O", 0.9393, 0.0743, 0.9554], ["O", 0.1761, 0.4208, 0.5614], ["O", 0.3185, 0.3808, 0.498], ["O", 0.2065, 0.7261, 0.6128], ["Si", 0.4922, 0.2904, 0.5857], ["O", 0.6349, 0.0032, 0.697], ["O", 0.5469, 0.1874, 0.5693], ["O", 0.6353, 0.3853, 0.6982], ["Al", 0.1404, 0.7264, 0.7608], ["Al", 0.4277, 0.6323, 0.6494], ["O", 0.3619, 0.1613, 0.6258], ["O", 0.1216, 0.1049, 0.6749], ["O", 0.7948, 0.8882, 0.6454], ["Al", 0.3148, 0.933, 0.7613], ["O", 0.1567, 0.3562, 0.7819], ["Al", 0.2226, 0.8005, 0.8242], ["O", 0.4328, 0.5152, 0.5323], ["O", 0.0242, 0.1893, 0.9064], ["O", 0.4776, 0.1398, 0.6969], ["O", 0.0919, 0.5233, 0.6558], ["Al", 0.6349, 0.327, 0.652], ["O", 0.5026, 0.901, 0.9243], ["Al", 0.0535, 0.2986, 0.8766], ["Al", 0.7703, 0.9873, 0.5361], ["O", 0.8652, 0.2485, 0.6226], ["O", 0.5046, 0.9149, 0.8285], ["O", 0.9962, 0.9088, 0.6754], ["O", 0.1127, 0.7127, 0.8125], ["O", 0.0494, 0.77, 0.7281], ["Al", 0.9725, 0.2499, 0.7253], ["Al", 0.9103, 0.5037, 0.8753], ["Al", 0.1213, 0.1148, 0.5458], ["O", 0.9629, 0.3447, 0.7686], ["O", 0.3316, 0.3297, 0.9787], ["Al", 0.8394, 0.6502, 0.6327], ["Al", 0.5731, 0.597, 0.8502], ["Al", 0.6781, 0.3016, 0.9262], ["O", 0.8422, 0.937, 0.4956], ["Si", 0.8406, 0.9398, 0.8769], ["Al", 0.3123, 0.0979, 0.9215], ["O", 0.2524, 0.2203, 0.9185], ["O", 0.3288, 0.9884, 0.8067], ["O", 0.2061, 0.6025, 0.8609], ["Al", 0.8247, 0.2108, 0.6698], ["O", 0.4961, 0.8906, 0.5114], ["O", 0.2161, 0.0426, 0.9499], ["O", 0.0486, 0.8554, 0.5902], ["O", 0.8492, 0.6072, 0.5291], ["O", 0.4773, 0.7141, 0.9536], ["O", 0.7085, 0.4209, 0.9505], ["Al", 0.0968, 0.3175, 0.5768], ["Al", 0.4378, 0.2627, 0.8051], ["O", 0.621, 0.7856, 0.7076], ["O", 0.7615, 0.7146, 0.5955], ["Al", 0.4756, 0.5987, 0.7708], ["O", 0.1973, 0.2339, 0.5457], ["Al", 0.2909, 0.672, 0.5764], ["O", 0.0997, 0.9659, 0.734], ["O", 0.7702, 0.2537, 0.8218], ["O", 0.6092, 0.8681, 0.6327], ["O", 0.6886, 0.2034, 0.6677], ["O", 0.8154, 0.4181, 0.5596], ["O", 0.3387, 0.7401, 0.8337], ["Al", 0.6151, 0.129, 0.7029], ["Al", 0.8866, 0.324, 0.8123], ["Al", 0.0784, 0.0937, 0.9431], ["O", 0.734, 0.4004, 0.7737], ["Al", 0.0174, 0.4395, 0.9486], ["O", 0.343, 0.317, 0.7723], ["O", 0.8564, 0.427, 0.4774], ["Al", 0.3371, 0.5772, 0.8451], ["O", 0.3328, 0.2695, 0.8369], ["Al", 0.906, 0.1569, 0.5873], ["O", 0.8078, 0.5542, 0.8989], ["Al", 0.7398, 0.6489, 0.5495], ["O", 0.2974, 0.4669, 0.8203], ["O", 0.9347, 0.3731, 0.9816], ["O", 0.6622, 0.0672, 0.5123], ["Al", 0.6118, 0.1747, 0.7955], ["O", 0.0488, 0.4935, 0.7365], ["O", 0.1279, 0.1113, 0.4941], ["Al", 0.3189, 0.3464, 0.7233], ["O", 0.5117, 0.2882, 0.6345], ["O", 0.0585, 0.9616, 0.9232], ["Al", 0.0651, 0.7312, 0.6066], ["O", 0.3877, 0.3817, 0.9009], ["Al", 0.5474, 0.8351, 0.7469], ["Al", 0.8814, 0.4816, 0.523], ["O", 0.4801, 0.7358, 0.7728], ["Al", 0.7161, 0.3229, 0.7332], ["O", 0.9994, 0.568, 0.9535], ["O", 0.3698, 0.6103, 0.8944], ["Al", 0.0149, 0.5157, 0.6167], ["O", 0.8786, 0.5235, 0.6253], ["O", 0.569, 0.3013, 0.811], ["O", 0.1276, 0.7543, 0.8951], ["O", 0.4354, 0.918, 0.735], ["O", 0.0188, 0.203, 0.5658], ["O", 0.9557, 0.7261, 0.6381], ["Al", 0.8075, 0.1198, 0.8244], ["Al", 0.415, 0.8385, 0.5469], ["O", 0.6748, 0.9016, 0.5582], ["O", 0.7441, 0.909, 0.8518], ["Al", 0.7445, 0.7295, 0.7237], ["Al", 0.4702, 0.7821, 0.8253], ["Al", 0.0723, 0.8743, 0.8844], ["Al", 0.6008, 0.8185, 0.53], ["O", 0.3832, 0.8625, 0.9858], ["O", 0.4796, 0.134, 0.8008], ["O", 0.2796, 0.2437, 0.6909]]}, "definitions": "The barrier for holes is the channel's valence edge less the insulator's, and that for electrons is the insulator's conduction edge less the channel's. By our own rule, the glass's valence edge passes over one filled level for every 20 anions, which in oxides usually puts it 0.2 to 0.7 eV under the highest, and with nitrogen can put it further. Its conduction edge passes over up to as many empty levels that are spread over fewer than ten atoms.", "notes_on_the_results": {"caveats": ["The channel has next to no gap in this calculation, and any that the real one has would lower the barrier for electrons."]}, "run_times": ["r²SCAN and HSE06 on the channel's crystal in our DFT code (8 atoms): 59 s on 16 vCPUs (AMD EPYC).", "melt, quench and vibrations of the glass with PET-MAD, 6 runs (125 atoms): 2,697 to 4,099 s each on 4 vCPUs (AMD EPYC).", "r²SCAN relaxation of the glass in our DFT code, 6 runs (125 atoms): 99 to 333 s each on 16 vCPUs (AMD EPYC, Intel Xeon).", "levels of the glass in our DFT code, once with HSE06 and twice with dielectric-dependent PBE0, 6 runs (125 atoms): 133 to 356 s each on 16 vCPUs (AMD EPYC, Intel Xeon).", "melt and quench of the insulator on the channel with PET-MAD, 10 runs (314 atoms): 1,057 to 1,584 s each on 16 vCPUs (AMD EPYC, Intel Xeon).", "r²SCAN relaxation of the stack in our DFT code, 10 runs (314 atoms): 298 to 627 s each on 16 vCPUs (AMD EPYC, Intel Xeon)."]}